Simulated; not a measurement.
{"reaction": "[Cu(C₂H₃O₂)₃(H₂O)₂]⁻ + e⁻ ⇌ [Cu(C₂H₃O₂)₃]²⁻ + 2 H₂O", "what": "Reduction of Cu(II) with 3 × acetate, at a net charge of −1, to Cu(I), with no proton", "ligand": {"name": "acetate", "as_a_neutral_molecule": "C₂H₄O₂", "SMILES_without_its_movable_protons,_and_with_its_donors_numbered": "[O-:1]C(C)=[O:2]"}, "about": "An equilibrium in water at 25 °C and infinite dilution, of the sort that decides what wet etches, cleans and polishes dissolve and keep in solution. A complex here has one central atom, and is given in its lowest form found, with whatever number of bound waters that has. Ions and ligands are crossed to fill series, so many of these species would really precipitate, polymerise or react further, or form too slowly to be seen, and none of that is considered.", "series": ["Reduction of M(II) with 3 × acetate, at a net charge of −1, to M(I), with no proton", "Reduction of Cu(II) with 3 × L, at a net charge of −1, to Cu(I), with no proton", "Reduction of Cu(II) with n × acetate, at a net charge of +2 − n, to Cu(I), with no proton", "Reduction of Cu(II) with 3 × acetate, at a net charge of q, to Cu(I), with no proton"], "method": {"solvent": "There are two models of the water, both inside a continuum. The fuller one gives each solute 12 explicit outer waters, beyond any that are bound to its centre. The other has no outer waters. The continuum has no hydrogen bonds, and hydrates small or highly charged ions too weakly, so without outer waters a reaction that neutralises charge is often too favourable by many powers of ten.", "structures": "The learned potential OrbMol-v2, with a cheap continuum and corrections from DFT, searched the number of bound waters, the donors, the protons' places, the shape and the conformation. The lowest forms were then relaxed in B3LYP-D4 by PySCF, in C-PCM water with SMD's radii, with def2-SVP on H to F, def2-TZVP on heavier atoms (less the main groups' f functions), and diffuse functions on N, chalcogens and halogens. They were ranked by their free energy in ωB97M-V, the main method, less 8 kJ/mol for each bound water, which is our estimate of its gain from outer waters. The lowest was given outer waters, as were any close second and any likely form with one or two more bound waters, which may last only among outer ones. The lowest of those was then taken, by that method and the potential's vibrations, or by DFT's own where those were in doubt. It's used in every method. The model with no outer waters uses the form from which that cluster was begun, which needn't be its own lowest. Except under its clusters, a species is described below as it is with no outer waters.", "outer_waters": "The learned potential searched about 250 arrangements of the outer waters on that form, and B3LYP-D4 relaxed the whole of the likeliest cluster in which the solute keeps its protons and ligands. Its vibrations are from one-sided differences of DFT's forces, less the potential's estimate of their anharmonic error. A solute X has the chemical potential of X(H₂O)₁₂, less that of (H₂O)₁₂ at a twelfth of the liquid's concentration. One minimum so stands for the liquid's many arrangements. Bound waters may come off as it relaxes, which leaves more than 12 outer ones, and those further ones are subtracted at water's own chemical potential. The solute's conformation isn't searched again among the waters, so it may keep an inner hydrogen bond that they would really open. A free ligand, or an ion with only water's ligands, usually has the mean of two or three independent searches. Any CCSD(T) value with outer waters is ωB97M-V's, plus what CCSD(T) changes in the reaction without them, in which each proton is for this counted as H₃O⁺ less H₂O. There is none if a species has another form among the waters.", "free_energies": "All methods share the terms for nuclear motion: a rigid rotor with B3LYP-D4's unscaled harmonic vibrations, from differences of its forces, with Grimme's free-rotor entropy for modes under about 100 cm⁻¹. Small imaginary wavenumbers, which waters' nearly free turns often give, count as real. The terms include the spin's multiplicity and the symmetry number, which for a complex and its clusters is that of its donors on the nearest ideal polyhedron, halved if it's chiral and its ligand isn't. A linear complex has the whole molecule's, if that is larger. Other forms, conformers and orbital degeneracy aren't counted. Solutes are at 1 mol/L, and water is the pure liquid.", "stand_ins": "So it searched again, with a closed-shell element standing in for the centre, for the forms and outer waters of [Cu(C₂H₃O₂)₃(H₂O)₂]⁻. DFT relaxed both results with the real element, and the second was taken if it was clearly lower or a new form.", "energies": "Final energies are single points by PySCF, in the def2-TZVPD basis with density fitting, in SMD's continuum of water at 25 °C, with SMD18's radii for Br and I and at least 2 Å for each metal. Elements past Kr have def2's scalar-relativistic core potentials, and there is no other relativity, no spin–orbit coupling and no counterpoise correction. The second continuum is C-PCM, with 1.2 times the van der Waals radii (1.32 Å for H, and at least 2.4 Å for metals) and no surface tensions. The values in a vacuum are on the same structures. There most ions with two or more negative charges don't bind their last electrons, which only the basis holds in. Open shells are unrestricted. Several fillings of the centre's open shell were tried where its levels lie close.", "water": "With outer waters, a water molecule's chemical potential is the step from (H₂O)₁₂ to (H₂O)₁₃, by the means of about 16 searches of each. Without them, it's that of one molecule in the continuum, at 55.34 mol/L.", "protons": "With outer waters, the proton's chemical potential is calculated, as the step from (H₂O)₁₂ to H⁺(H₂O)₁₂. Without them it isn't calculated: its hydration free energy is −1112.5 kJ/mol, which Tissandier and colleagues derived from measurements (as given by Kelly, Cramer and Truhlar, J. Phys. Chem. B 111, 408).", "electrons": "The electron is at the standard hydrogen electrode, with H₂ gas at 1 bar calculated in the same method.", "properties": "Charges, spins and Wiberg's bond orders are of ωB97M-V's orbitals in SMD, in intrinsic atomic orbitals that are built on the free atoms' Hartree–Fock orbitals. The frontier levels are that calculation's too, where the lowest empty one is often a diffuse state, and the dipole is about the centre of mass.", "tests": "Of 464 species that were searched again with twice the starts, 13 came out over 14 kJ/mol lower with outer waters, which is 2.5 powers of ten in a constant, and 13 as much higher. The largest fall was 25 kJ/mol. Of 925 searches of outer waters on ions that had several, 1 ended over 25 kJ/mol above their middle one, or the lower of two. Such a stray is left out, but wouldn't be noticed in a complex with a ligand, which nearly always has only one. In 189 reactions with no outer waters, ωB97M-V/def2-QZVPPD was 2.9 kJ/mol from the main method on average (4.2% of their free energies' mean size). In 189 reactions with no outer waters, ωB97M-V by Psi4 was 0.9 kJ/mol from the main method on average (1.3% of their free energies' mean size).", "runs": "The runs below include those on rival forms, whose warnings needn't apply to the forms that are used."}, "results": [{"model": "with 12 outer waters", "equation": "[Cu(C₂H₃O₂)₃(H₂O)₂]⁻ + e⁻ ⇌ [Cu(C₂H₃O₂)₃]²⁻ + 2 H₂O", "known_error": "Against 76 potentials that were measured, or follow from measured constants, ωB97M-V's values with 12 outer waters were 0.20 V off on average (34% of their mean size), with a mean error of +0.12. The other methods' average misses were: PBE0-D3(BJ) 0.19, r²SCAN-D4 0.31, CCSD(T) 0.08 (on 12). Between like-charged cases that differ only in the ion or the ligand, the 104 changes were off by 35% of their measured mean size, and 96% of the 83 of 0.2 V or more had the right sign. Within one oxidation state, the 46 changes were off by 14% of their measured mean size, and 100% of the 35 of 0.2 V or more had the right sign. The check of ωB97M-V, whose marks were 0.3 V, 50% and 85%, was passed. For the 4 with this case's charges, the mean error was +0.44. For the 12 with this ion, the mean error was −0.09, with a standard deviation of 0.09. Too few have this ligand to give an error for those.", "scatter": "Independent searches of one solute's outer waters scatter by about 6 kJ/mol, which here is a standard deviation of about 0.08 in the value.", "standard potential against the hydrogen electrode, in V": {"ωB97M-V": -0.05, "PBE0-D3(BJ)": 0.04, "r²SCAN-D4": -0.18}, "agreement": "The 3 methods differ in sign, and span 0.22. They share the structures and the model of the water, whose errors aren't in that spread."}, {"model": "with no outer waters", "equation": "[Cu(C₂H₃O₂)₃(H₂O)₂]⁻ + e⁻ ⇌ [Cu(C₂H₃O₂)₃]²⁻ + 2 H₂O", "known_error": "Against 76 potentials that were measured, or follow from measured constants, ωB97M-V's values with no outer waters were 0.47 V off on average (83% of their mean size), with a mean error of +0.43. The other methods' average misses were: PBE0-D3(BJ) 0.36, r²SCAN-D4 0.27, LC-ωPBE-D3(BJ) 0.44, CCSD(T) 0.29 (on 12). Between like-charged cases that differ only in the ion or the ligand, the 104 changes were off by 29% of their measured mean size, and 99% of the 83 of 0.2 V or more had the right sign. Within one oxidation state, the 46 changes were off by 18% of their measured mean size, and 100% of the 35 of 0.2 V or more had the right sign. The check of ωB97M-V, whose marks were 0.3 V, 50% and 85%, was missed. For the 4 with this case's charges, the mean error was +0.18. For the 12 with this ion, the mean error was +0.38, with a standard deviation of 0.18. Too few have this ligand to give an error for those.", "standard potential against the hydrogen electrode, in V": {"ωB97M-V": -0.09, "PBE0-D3(BJ)": -0.37, "r²SCAN-D4": -0.58, "LC-ωPBE-D3(BJ)": -0.04}, "agreement": "The 4 methods agree in sign, and span 0.54. They share the structures and the model of the water, whose errors aren't in that spread.", "in_another_continuum": {"ωB97M-V in C-PCM": -0.42}}], "free_energy's_parts_kJ_per_mol, with H₂ as the reductant": {"ωB97M-V energy in a vacuum": 1821.9, "ωB97M-V SMD solvation": -610.2, "the protons' cited hydration": -1112.5, "B3LYP-D4 nuclear motion, with spin and symmetry": -91.0, "total with no outer waters": 8.2, "ωB97M-V change to the model with outer waters": -3.4, "total with 12 outer waters": 4.8}, "second_search": {"about": "The species were searched again, with twice the starts and other random numbers, and their outer waters once more. The record's other values are the first search's.", "equation": "[Cu(C₂H₃O₂)₃(H₂O)₂]⁻ + e⁻ ⇌ [Cu(C₂H₃O₂)₃]²⁻ + 2 H₂O", "ωB97M-V's standard potential against the hydrogen electrode, in V": {"with 12 outer waters": -0.1, "with no outer waters": -0.07}, "ωB97M-V_free_energy_above_the_first_search's_form_with_no_outer_waters_kJ_per_mol": {"[Cu(C₂H₃O₂)₃(H₂O)₂]⁻": 3.5, "[Cu(C₂H₃O₂)₃]²⁻": 1.6}}, "species": [{"species": "[Cu(C₂H₃O₂)₃(H₂O)₂]⁻", "spin": "doublet", "spins_tried": ["doublet"], "ωB97M-V_⟨S²⟩": 0.752, "coordination_number": 5, "shape": "square pyramidal", "opposite_each_other": ["H₂O and carboxyl O of C₂H₃O₂", "carboxyl O of C₂H₃O₂ and carboxyl O of C₂H₃O₂"], "bonds_to_the_centre": [{"donor": "carboxyl O of C₂H₃O₂", "B3LYP-D4_lengths_Å": [1.987, 1.995, 1.996], "ωB97M-V_bond_orders": [0.22, 0.21, 0.21]}, {"donor": "H₂O", "B3LYP-D4_lengths_Å": [2.006, 2.33], "ωB97M-V_bond_orders": [0.19, 0.06]}], "ωB97M-V_charges_e": {"Cu": 1.39, "C₂H₃O₂, on average": -0.75, "H₂O, on average": -0.07}, "ωB97M-V_spin_on_the_centre": 0.75, "most_positive_proton": {"on": "O", "ωB97M-V_charge_e": 0.409, "B3LYP-D4_bond_length_Å": 0.969}, "ωB97M-V_levels_eV": {"highest filled": -9.845, "lowest empty": -0.226}, "ωB97M-V_dipole_D": 4.05, "ωB97M-V_SMD_solvation_energy_kJ_per_mol": -237.0, "B3LYP-D4_zero_point_energy_kJ_per_mol": 528.2, "symmetry_number": 1, "searched": {"relaxations by the learned potential": 528, "constitutions ranked by DFT": 46, "forms that DFT began to relax": 18}, "other_forms": [{"form": "[Cu(C₂H₃O₂)₃(H₂O)]⁻", "spin": "doublet", "shape": "square pyramidal", "donors": {"carboxyl O of C₂H₃O₂": 4, "H₂O": 1}, "free_energy_above_it_with_no_outer_waters_kJ_per_mol": {"ωB97M-V": -3.2, "PBE0-D3(BJ)": -1.3, "r²SCAN-D4": -1.4, "LC-ωPBE-D3(BJ)": -5.5}}, {"form": "[Cu(C₂H₃O₂)₃]⁻", "spin": "doublet", "shape": "square planar", "donors": {"carboxyl O of C₂H₃O₂": 4}, "free_energy_above_it_with_no_outer_waters_kJ_per_mol": {"ωB97M-V": -5.5, "PBE0-D3(BJ)": -0.7, "r²SCAN-D4": 0.5, "LC-ωPBE-D3(BJ)": -11.0}}], "B3LYP-D4_harmonic_wavenumbers_cm⁻¹": "11 23 29 33 38 45 46 58 73 79 102 112 161 171 176 185 205 214 227 232 263 276 308 375 386 466 512 521 526 612 616 619 666 668 672 717 885 902 930 963 966 1022 1022 1024 1043 1045 1045 1048 1340 1340 1344 1405 1405 1406 1418 1422 1423 1435 1436 1448 1511 1556 1562 1593 1601 3043 3044 3044 3126 3126 3126 3161 3161 3161 3164 3180 3201 3812", "B3LYP-D4_atoms_Å": "Cu 0.000 0.000 0.000; O -1.205 -1.433 0.690; C -0.896 -2.425 1.443; C -2.055 -3.279 1.907; O 0.276 -2.700 1.802; H -1.705 -4.161 2.458; H -2.658 -3.590 1.040; H -2.706 -2.675 2.559; O 1.170 1.570 -0.389; C 2.397 1.741 -0.058; C 2.982 3.095 -0.392; O 3.100 0.874 0.517; H 4.060 3.126 -0.189; H 2.474 3.863 0.214; H 2.790 3.334 -1.449; O -1.479 1.288 0.313; C -2.466 1.532 -0.466; C -3.523 2.467 0.081; O -2.603 1.033 -1.609; H -3.054 3.315 0.602; H -4.185 2.829 -0.716; H -4.125 1.916 0.822; O 1.590 -1.219 0.095; O -0.500 -0.462 -2.229; H 2.305 -0.592 0.398; H 1.326 -1.829 0.842; H 0.097 0.050 -2.795; H -1.324 0.094 -2.146", "forms_compared_with_outer_waters": {"about": "Each is from its own search, and as DFT left it. Their free energies are by ωB97M-V and the learned potential's vibrations, and are unsure by about 10 kJ/mol. ", "forms": [{"form": "[Cu(C₂H₃O₂)₃(H₂O)₂]⁻", "spin": "doublet", "shape": "square pyramidal", "donors": {"carboxyl O of C₂H₃O₂": 3, "H₂O": 2}, "free_energy_kJ_per_mol": 0}, {"form": "[Cu(C₂H₃O₂)₃(H₂O)₃]⁻", "spin": "doublet", "shape": "octahedral", "donors": {"carboxyl O of C₂H₃O₂": 3, "H₂O": 3}, "free_energy_kJ_per_mol": 10}, {"form": "[Cu(C₂H₃O₂)₃(H₂O)]⁻", "spin": "doublet", "shape": "square planar", "donors": {"carboxyl O of C₂H₃O₂": 3, "H₂O": 1}, "free_energy_kJ_per_mol": 11}]}, "its_clusters_with_outer_waters": [{"hydrogen_bonds_given_to_the_outer_waters": 2, "hydrogen_bonds_taken_from_them": 10, "ωB97M-V_charge_on_them_e": -0.37, "B3LYP-D4_bonds_to_the_centre_Å": {"carboxyl O of C₂H₃O₂": [1.973, 1.995, 1.997], "H₂O": [2.018, 2.313]}, "ωB97M-V_chemical_potential_less_that_with_no_outer_waters_kJ_per_mol": -22.1}], "the_first_cluster's_B3LYP-D4_atoms_Å": "Cu 0.000 0.000 0.000; O -1.154 -1.486 0.594; C -1.280 -1.797 1.831; C -2.154 -2.992 2.125; O -0.702 -1.187 2.759; H -1.581 -3.901 1.877; H -3.051 -2.982 1.490; H -2.433 -3.028 3.185; O 1.171 1.560 -0.432; C 2.336 1.782 0.057; C 3.041 3.023 -0.430; O 2.891 1.019 0.888; H 3.983 3.179 0.109; H 2.385 3.898 -0.308; H 3.246 2.916 -1.507; O -1.432 1.315 0.451; C -2.423 1.656 -0.273; C -3.391 2.661 0.297; O -2.633 1.188 -1.427; H -3.590 3.445 -0.449; H -4.345 2.146 0.495; H -3.020 3.106 1.228; O 1.631 -1.187 0.055; O -0.578 -0.399 -2.204; H 2.288 -0.602 0.504; H 1.573 -2.044 0.575; H 0.028 0.005 -2.865; H -1.357 0.202 -2.124; O 0.503 3.084 -2.671; H 0.608 2.620 -1.810; H -0.463 3.115 -2.858; O 2.919 -1.117 4.745; H 2.871 -0.839 5.672; H 2.403 -0.435 4.244; O 2.874 -1.040 -2.516; H 2.415 -1.137 -1.658; H 2.344 -0.378 -3.006; O 1.385 0.548 3.199; H 1.925 0.665 2.387; H 0.670 -0.084 2.946; O 1.026 -3.017 4.013; H 1.742 -2.428 4.348; H 0.311 -2.393 3.767; O -4.183 -1.147 -1.737; H -3.722 -0.294 -1.593; H -3.450 -1.806 -1.737; O -1.911 -2.787 -1.693; H -1.713 -2.534 -0.764; H -1.392 -2.107 -2.173; O -2.215 3.135 -3.330; H -2.508 2.421 -2.720; H -2.328 2.767 -4.219; O -5.331 -1.078 -4.233; H -4.608 -1.159 -4.872; H -4.888 -1.107 -3.348; O 1.528 -3.484 1.365; H 2.357 -3.975 1.265; H 1.410 -3.363 2.344; O 1.246 0.803 -3.903; H 1.098 0.812 -4.860; H 1.029 1.718 -3.576; O -0.407 2.707 2.664; H 0.254 2.037 2.938; H -0.846 2.286 1.894"}, {"species": "[Cu(C₂H₃O₂)₃]²⁻", "spin": "singlet", "coordination_number": 3, "shape": "distorted T-shaped", "bonds_to_the_centre": [{"donor": "carboxyl O of C₂H₃O₂", "B3LYP-D4_lengths_Å": [1.939, 1.943, 2.281], "ωB97M-V_bond_orders": [0.2, 0.21, 0.07]}], "ωB97M-V_charges_e": {"Cu": 0.67, "C₂H₃O₂, on average": -0.89}, "ωB97M-V_levels_eV": {"highest filled": -7.807, "lowest empty": 0.954}, "ωB97M-V_dipole_D": 7.39, "ωB97M-V_SMD_solvation_energy_kJ_per_mol": -785.6, "B3LYP-D4_zero_point_energy_kJ_per_mol": 391.6, "symmetry_number": 2, "searched": {"relaxations by the learned potential": 264, "constitutions ranked by DFT": 8, "forms that DFT began to relax": 9}, "B3LYP-D4_harmonic_wavenumbers_cm⁻¹": "9 21 28 32 36 41 46 59 61 86 91 105 120 132 142 157 225 314 465 502 520 607 610 611 652 672 674 923 937 939 1016 1022 1023 1041 1042 1042 1340 1341 1342 1404 1405 1410 1414 1415 1420 1442 1442 1445 1546 1574 1581 3038 3039 3040 3121 3121 3123 3147 3155 3155", "B3LYP-D4_atoms_Å": "Cu 0.000 0.000 0.000; O -1.465 0.294 1.236; C -2.549 -0.392 1.194; C -3.662 0.078 2.113; O -2.732 -1.371 0.437; H -4.179 0.920 1.623; H -4.394 -0.720 2.292; H -3.259 0.446 3.067; O -0.026 1.988 -1.119; C -0.984 2.413 -1.838; C -2.194 1.503 -2.018; O -0.994 3.549 -2.388; H -1.879 0.459 -2.163; H -2.822 1.826 -2.859; H -2.798 1.537 -1.097; O 1.608 -0.763 -0.779; C 1.590 -1.292 -1.948; C 2.938 -1.710 -2.507; O 0.553 -1.446 -2.631; H 3.437 -0.815 -2.915; H 2.824 -2.443 -3.317; H 3.584 -2.117 -1.716", "forms_compared_with_outer_waters": {"about": "Each is from its own search, and as DFT left it. Their free energies are by ωB97M-V and the learned potential's vibrations, and are unsure by about 10 kJ/mol. ", "forms": [{"form": "[Cu(C₂H₃O₂)₃]²⁻", "spin": "singlet", "shape": "T-shaped", "donors": {"carboxyl O of C₂H₃O₂": 3}, "free_energy_kJ_per_mol": 0}, {"form": "[Cu(C₂H₃O₂)₃(H₂O)]²⁻", "spin": "singlet", "shape": "tetrahedral", "donors": {"carboxyl O of C₂H₃O₂": 3, "H₂O": 1}, "free_energy_kJ_per_mol": 39}]}, "its_clusters_with_outer_waters": [{"hydrogen_bonds_given_to_the_outer_waters": 0, "hydrogen_bonds_taken_from_them": 10, "ωB97M-V_charge_on_them_e": -0.68, "B3LYP-D4_bonds_to_the_centre_Å": {"carboxyl O of C₂H₃O₂": [1.904, 1.916, 2.426]}, "ωB97M-V_chemical_potential_less_that_with_no_outer_waters_kJ_per_mol": -50.7}], "the_first_cluster's_B3LYP-D4_atoms_Å": "Cu 0.000 0.000 0.000; O -1.505 0.237 1.142; C -2.747 0.215 0.819; C -3.709 0.719 1.869; O -3.162 -0.173 -0.298; H -3.687 1.820 1.851; H -4.734 0.387 1.666; H -3.390 0.397 2.869; O -0.293 1.791 -1.611; C -1.479 2.242 -1.728; C -2.270 1.848 -2.956; O -2.001 3.017 -0.880; H -2.087 0.796 -3.208; H -1.917 2.459 -3.803; H -3.343 2.025 -2.817; O 1.715 -0.478 -0.707; C 1.858 -1.222 -1.740; C 3.244 -1.302 -2.332; O 0.907 -1.839 -2.278; H 3.356 -0.462 -3.037; H 3.382 -2.238 -2.888; H 4.014 -1.197 -1.556; O -0.503 1.817 3.136; H 0.454 1.582 3.141; H -0.910 1.182 2.503; O -4.569 3.696 -0.420; H -4.425 3.999 0.502; H -3.655 3.450 -0.711; O 1.103 1.396 -3.968; H 0.841 0.528 -4.341; H 0.591 1.477 -3.131; O 1.335 3.448 -0.191; H 0.745 3.782 0.512; H 0.743 2.844 -0.710; O -1.871 -1.851 -2.073; H -2.248 -1.202 -1.433; H -0.892 -1.762 -2.024; O -1.064 3.950 1.479; H -0.841 3.203 2.087; H -1.349 3.528 0.628; O 3.120 1.511 0.600; H 2.771 0.751 0.082; H 2.528 2.260 0.340; O 2.169 1.056 3.114; H 2.560 1.224 2.215; H 2.733 1.545 3.731; O -5.544 1.135 -1.040; H -5.286 2.047 -0.775; H -4.757 0.598 -0.804; O 0.435 -1.189 -4.938; H 0.670 -1.545 -4.052; H -0.546 -1.268 -4.966; O -2.345 -1.447 -4.714; H -2.673 -2.285 -5.071; H -2.257 -1.598 -3.736; O -3.688 4.541 2.152; H -2.727 4.390 1.967; H -3.766 5.495 2.304"}], "run_times": ["a search by a learned potential (OrbMol-v2, with a cheap continuum), with single points and forces by B3LYP-D4 in C-PCM water in PySCF, 4 runs (28 to 31 atoms): 556 to 1,642 s each on 16 vCPUs (AMD EPYC, Intel Xeon).", "relaxation of the likeliest forms by B3LYP-D4 in C-PCM water, in PySCF, 4 runs (31 atoms): 1,381 to 3,553 s each on 16 vCPUs (AMD EPYC).", "a search by a learned potential (OrbMol-v2, with a cheap continuum and a closed-shell stand-in for the centre), with single points and forces by B3LYP-D4 in C-PCM water in PySCF, 2 runs (31 atoms): 1,253 to 1,543 s each on 16 vCPUs (AMD EPYC, Intel Xeon).", "a search by a learned potential (OrbMol-v2, with a cheap continuum), with single points by B3LYP-D4 in C-PCM water in PySCF (3 atoms): 18 s on 8 vCPUs (AMD EPYC).", "relaxation of the likeliest forms by B3LYP-D4 in C-PCM water, in PySCF (3 atoms): 17 s on 4 vCPUs (AMD EPYC).", "vibrations by B3LYP-D4 in C-PCM water, in PySCF, 2 runs (2 to 3 atoms): 5 to 7 s each on 4 vCPUs (AMD EPYC).", "def2-TZVPD single points in PySCF, in four functionals in SMD water, and in ωB97M-V also in C-PCM and a vacuum, 12 runs (2 to 22 atoms): 5 to 1,497 s each on 4 vCPUs (AMD EPYC).", "def2-TZVPD single points in PySCF, in four functionals in SMD water, and in ωB97M-V also in C-PCM and a vacuum, 8 runs (25 to 31 atoms): 1,056 to 2,102 s each on 8 vCPUs (AMD EPYC, Intel Xeon).", "vibrations by B3LYP-D4 in C-PCM water, in PySCF, 6 runs (22 to 25 atoms): 632 to 1,228 s each on 16 vCPUs (AMD EPYC, Intel Xeon).", "vibrations by B3LYP-D4 in C-PCM water, in PySCF, 2 runs (28 to 31 atoms): 1,068 to 1,118 s each on 32 vCPUs (AMD EPYC).", "a search for forms with more bound waters by a learned potential (OrbMol-v2, with a cheap continuum), with single points by B3LYP-D4 in C-PCM water in PySCF (31 atoms): 113 s on 16 vCPUs (AMD EPYC).", "a search of outer waters by a learned potential (OrbMol-v2, with a cheap continuum), 9 runs (58 to 67 atoms): 911 to 1,888 s each on 32 vCPUs (AMD EPYC, Intel Xeon).", "relaxation with outer waters by B3LYP-D4 in C-PCM water, in PySCF, 12 runs (58 to 67 atoms): 1,168 to 2,467 s each on 32 vCPUs (AMD EPYC, Intel Xeon).", "a search of outer waters by a learned potential (OrbMol-v2, with a cheap continuum), with a closed-shell stand-in for the centre, 5 runs (58 to 67 atoms): 1,479 to 2,472 s each on 32 vCPUs (AMD EPYC).", "def2-TZVPD single points in PySCF, in three functionals in SMD water, 7 runs (58 to 64 atoms): 1,148 to 2,688 s each on 32 vCPUs (AMD EPYC, Intel Xeon).", "def2-TZVPD single points in PySCF, in three functionals in SMD water, 2 runs (67 atoms): 1,429 to 1,622 s each on 60 vCPUs (AMD EPYC, Intel Xeon).", "vibrations with outer waters by B3LYP-D4 in C-PCM water, in PySCF, 19 runs (58 to 67 atoms): 2,219 to 4,482 s each on 32 vCPUs (AMD EPYC, Intel Xeon).", "relaxation of the likeliest forms by B3LYP-D4 in C-PCM water, in PySCF, 2 runs (25 atoms): 2,278 to 2,643 s each on 8 vCPUs (AMD EPYC, Intel Xeon).", "a search for forms with more bound waters by a learned potential (OrbMol-v2, with a cheap continuum), with single points by B3LYP-D4 in C-PCM water in PySCF, 2 runs (25 atoms): 78 to 135 s each on 8 vCPUs (AMD EPYC, Intel Xeon).", "relaxation with outer waters by B3LYP-D4 in C-PCM water, in PySCF, 2 runs (58 atoms): 901 to 2,611 s each on 16 vCPUs (AMD EPYC, Intel Xeon).", "relaxation by B3LYP-D4 in C-PCM water, in PySCF (2 atoms): 17 s on 4 vCPUs (AMD EPYC)."]}